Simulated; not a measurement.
{"material": "amorphous Ti₇₀Zr₂₂Cu₈", "nominal_atomic_percent": {"Cu": 8.0, "Ti": 70.0, "Zr": 22.0}, "how_its_cells_were_made": "The learned potential PET-MAD-S 1.6 cooled 6 melts of about 100 atoms (starting temperature 1500 to 1700 K) at 12 to 120 K/ps, with its pressure corrected to DFT's, to 45% of their starting temperature, and then to 300 K in a few ps. VASP, in r²SCAN at one k-point, without spin, then relaxed each glass's atoms and volume at 0 K. So fast a quench leaves more disorder than a real glass has, and the composition may really crystallise or unmix.", "cell": "Number 3 of 6. One cell's values scatter about the glass's.", "atoms_in_the_cell": {"Cu": 8, "Ti": 70, "Zr": 22}, "structure": {"method": "A learned potential's quench, relaxed in r²SCAN by VASP.", "cubic_cell_side_angstrom": 12.213, "positions_angstrom": {"Cu": [[3.26, 1.77, 8.82], [0.72, 1.05, 4.92], [0.4, 2.84, 0.06], [2.19, 1.28, 11.67], [8.07, 1.2, 7.84], [11.25, 5.98, 3.9], [11.38, 2.04, 9.65], [8.23, 3.88, 9.15]], "Ti": [[9.54, 4.26, 3.17], [11.37, 6.96, 10.11], [7.07, 8.65, 9.85], [11.0, 8.66, 2.91], [3.51, 5.85, 11.54], [7.74, 2.53, 2.08], [6.1, 7.41, 12.1], [10.56, 11.76, 8.68], [2.03, 10.8, 11.72], [6.82, 3.7, 6.98], [10.08, 0.2, 6.02], [9.43, 6.0, 8.47], [1.9, 3.56, 6.86], [10.82, 6.97, 6.23], [7.01, 5.31, 4.51], [5.44, 4.36, 0.9], [5.85, 9.38, 7.53], [9.17, 4.93, 6.04], [1.44, 12.14, 9.33], [3.08, 8.23, 4.04], [8.9, 1.51, 10.36], [1.78, 8.04, 11.12], [8.15, 10.94, 7.67], [5.46, 7.65, 5.41], [7.68, 5.77, 1.7], [2.05, 10.98, 4.23], [4.27, 1.69, 1.48], [2.68, 0.37, 6.64], [0.09, 1.41, 7.36], [0.19, 8.24, 8.04], [6.83, 11.66, 10.05], [8.92, 7.21, 3.79], [10.46, 5.89, 1.08], [11.89, 4.83, 7.8], [10.9, 10.88, 1.41], [4.43, 2.43, 6.48], [0.01, 3.91, 2.45], [8.14, 7.87, 6.35], [8.73, 6.61, 11.02], [3.86, 0.59, 4.03], [0.4, 10.91, 6.97], [4.19, 4.87, 5.64], [4.36, 7.59, 9.28], [10.23, 2.77, 0.63], [11.65, 11.16, 4.16], [3.41, 9.96, 6.34], [4.4, 0.18, 11.16], [0.68, 5.48, 11.89], [11.68, 8.35, 0.32], [7.3, 10.02, 5.21], [6.47, 1.61, 12.0], [4.52, 9.56, 10.92], [1.75, 6.16, 9.27], [8.12, 3.89, 11.87], [1.14, 9.83, 1.96], [10.16, 9.67, 5.93], [9.62, 8.78, 8.59], [4.9, 10.3, 4.06], [2.55, 3.96, 1.25], [8.76, 0.33, 0.8], [4.43, 11.46, 8.66], [11.55, 3.42, 5.31], [9.94, 2.78, 7.6], [6.31, 0.28, 3.01], [2.41, 9.59, 8.96], [4.02, 3.15, 11.27], [1.23, 5.56, 5.1], [10.56, 4.31, 10.48], [12.05, 9.87, 10.21], [3.67, 11.17, 1.78]], "Zr": [[8.77, 8.51, 1.0], [3.52, 8.25, 1.18], [5.96, 2.05, 9.23], [4.11, 4.61, 8.51], [6.34, 10.67, 0.6], [2.31, 3.05, 4.06], [8.79, 10.97, 3.25], [6.57, 6.39, 7.82], [1.4, 3.3, 9.86], [1.14, 6.65, 2.24], [0.66, 8.58, 5.14], [6.17, 5.13, 10.38], [9.24, 10.43, 10.98], [4.27, 5.85, 3.07], [2.86, 7.18, 6.85], [1.32, 0.79, 1.94], [6.36, 8.3, 2.76], [11.59, 0.28, 11.5], [5.5, 3.07, 3.72], [8.2, 2.21, 5.04], [5.91, 0.1, 6.28], [10.53, 1.44, 3.06]]}}, "density": {"method": "The volume that VASP's r²SCAN gave after the learned potential's quench.", "known_error": "Against 31 measured amorphous metals it was 3% high on average, and its root-mean-square error in a change was 9%.", "g_per_cm3": 5.35}, "resistivity": {"method": "Calculated by the Kubo–Greenwood formula, in r²SCAN without spin, by our plane-wave PAW DFT code, at 500 eV on a shifted 3×3×3 mesh. The formula's delta function is broadened to a half-width of 0.1 eV at 1/e of its height. The conductivity is averaged over the axes. The structure is VASP's relaxed one, with no thermal motion, so the temperature enters only by the Fermi function. Spin–orbit coupling, localisation beyond the cell, and a real sample's impurities, voids and surfaces are left out.", "known_error": "It narrowly missed our bar on 93 measured amorphous metals with under 40% of Mn, Fe and Co. It was about 10% low on average, and the root-mean-square error of the logarithm was 26% (32% among films), against 53% for one constant. By a split made afterwards, the 71 that are based on transition metals give 21% against 28%, with 83% of clearly different pairs in the right order, where our bar is 85%. All ten that measure over 300 µΩ cm came out at 0.4 to 0.7 of that. Only one of the 93 held nitrogen, and none was a boride or phosphide of an early transition metal.", "at_300_k_microohm_cm": 180.0, "at_other_broadenings_microohm_cm": {"0.05 eV": 180.0, "0.2 eV": 174.0, "0.4 eV": 161.0}, "notes_on_the_results": {"cautions": ["Among the checked alloys that were calculated at 100 to 200 µΩ cm, one constant did as well as this method (22%), so a small difference from another such alloy may not be real."]}}, "density_of_states": {"method": "Our sums over the same levels, in r²SCAN without spin, by our plane-wave PAW DFT code, each broadened by exp(−x²/s²) with s = 0.15 eV, and counting both spins.", "known_error": "It wasn't checked against measurements. A measured Sommerfeld coefficient is larger than the bare one, by the electrons' coupling to vibrations and spins.", "at_the_fermi_level_per_ev_and_atom": 1.2}, "run_times": ["r²SCAN ground state and Kubo–Greenwood sums in our DFT code (100 atoms): 361 s on 16 vCPUs (AMD EPYC)."]}